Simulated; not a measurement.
{"formula": "Bi0.5La1.5O2Te", "space_group": "I4/mmm", "property": "random alloy", "of": {"alloy": "(Bi1-xLax)2O2Te", "x": 0.75}, "method": {"name": "r²SCAN on a special quasirandom cell of 120 atoms, at 0 K and without the entropy of mixing; the gap is HSE06's without spin–orbit coupling, self-consistent on one k-point, plus what a dense mesh adds in the end members, and with degenerate band edges averaged", "program": "The DFT code, and icet 4.0 for the arrangement", "known_error": "In our tests on 56 compounds of Tl, Pb or Bi, HSE06 without spin–orbit coupling missed the measured gap by 0.5 eV on average, and was usually too wide."}, "notes": ["The distances are means over each shared site's 4 nearest atoms.", "Coordinates of k are in the reciprocal axes of the conventional cell."], "caution": "Some of these results are doubtful; see the notes after them.", "values": {"band_gap_eV": 2.23, "band_gap_with_spin_orbit_eV": 1.76, "gap_type": null, "bowing_at_this_x_eV": null, "end_members_gaps_in_this_structure_eV": {"Bi2O2Te": 0.3, "La2O2Te": 2.78}, "mixing_energy_meV_per_atom": 4.9, "interaction_parameter_eV_per_shared_site": 0.065, "formation_energy_eV_per_atom": -2.71, "density_g_per_cm3": 7.15, "volume_Å3_per_atom": 21.94, "volume_above_vegards_law_percent": 0.1, "mean_nearest_neighbour_distances_Å": {"Bi–O": 2.3, "La–O": 2.4}}, "structure": {"cell": {"a": 4.097, "c": 13.065}, "sites": [[{"Bi": 0.25, "La": 0.75}, "4e", 0, 0, 0.3421], ["O", "4d", 0, 0.5, 0.25], ["Te", "2a", 0, 0, 0]], "relaxed_in": "r²SCAN", "starting_structure": "one between the relaxed Bi2O2Te and La2O2Te, both begun in the structure of Bi2O2Te, which is a calculated one from the Materials Project"}, "ground_state": {"method": "r²SCAN", "program": "dft", "energy_above_hull_meV_per_atom": 25}, "notes_on_the_results": {"notes": ["The conduction bottom has only 32% of its weight at zone-boundary point k = (0.5, 0.5, 0), unlike an end member's, so the gap counts as neither direct nor indirect. It may be narrower in a larger cell.", "The gap with spin–orbit coupling is HSE06's, less the 0.47 eV that the coupling takes from r²SCAN's gap in this cell.", "The bowing has no value, since a band edge is unlike the end members'. Taken as they stand, the gaps would give 0.06 eV.", "That figure is of the gap from zone-boundary point k = (0.5, 0, 0.5) to zone-boundary point k = (0.5, 0.5, 0), which is 0.30 eV in Bi2O2Te and 2.89 in La2O2Te.", "Among measured and predicted phases the hull is of La2O3 (P-3m1), Bi2Te3 (R-3m) and La2O2Te (I4/mmm), and lies 20 meV per atom below the end members in this structure, from which the mixing energy is taken.", "The structure is the supercell's average, in Bi2O2Te's symmetry, and the atoms lie up to 0.15 Å from its sites. A learned potential took the relaxation's first steps, and DFT finished it.", "The formation energy is relative to rhombohedral Bi, double hcp La, O₂ molecules and trigonal Te."]}, "run_times": {"this_property": ["r²SCAN single point, 5 runs (5 atoms): from 3 s (147 k-points) to 9 s (192 k-points) on 4 vCPUs (AMD EPYC), summing to 27 s.", "r²SCAN relaxation, 2 runs (5 atoms, 5 steps): 7 s (200 k-points) and 9 s (400 k-points) on 4 vCPUs (AMD EPYC).", "r²SCAN single point with band energies, 2 runs (5 atoms, 243 k-points): 6 s (bands at 27 k-points) and 8 s (bands at 128 k-points) on 4 vCPUs (AMD EPYC).", "r²SCAN+SOC single point with band energies (5 atoms, 147 k-points, bands at 9 k-points): 8 s on 4 vCPUs (AMD EPYC).", "r²SCAN+SOC single point with density of states (5 atoms, 243 k-points, 1,944-point k-mesh for the density of states): 19 s on 16 vCPUs (Intel Xeon).", "The learned potential PET-MAD, first guess at the structure, which DFT may not use (5 atoms): 7 s on 4 vCPUs (AMD EPYC).", "r²SCAN single point, 4 runs (5 atoms): from 6 s (100 k-points, spin-polarised) to 10 s (192 k-points) on 4 vCPUs (Intel Xeon), summing to 33 s.", "r²SCAN relaxation, 3 runs (5 atoms): from 4 s (75 k-points, 2 steps) to 13 s (100 k-points, 6 steps) on 4 vCPUs (Intel Xeon), summing to 23 s.", "r²SCAN relaxation (120 atoms, 2×2×2 k-mesh, 5 steps): 2.8 min on 16 vCPUs (Intel Xeon).", "r²SCAN single point with band energies, 5 runs (5 atoms): from 3 s (100 k-points, bands at 10 k-points) to 7 s (100 k-points, bands at 61 k-points) on 4 vCPUs (Intel Xeon), summing to 25 s.", "r²SCAN single point with band energies (120 atoms, 1 k-point, bands at 20 k-points): 7.1 min on 16 vCPUs (Intel Xeon).", "The learned potential PET-MAD, relaxations of the shaken end members, with the choice of their supercell (120 atoms): 35 s on 4 vCPUs (AMD EPYC).", "HSE06 single point with band energies, 4 runs (5 atoms, bands at 8 k-points): from 8 s to 19 s (both of those: 147 k-points) on 16 vCPUs (Intel Xeon), summing to 57 s.", "icet and the learned potential PET-MAD, search for a special quasirandom structure, and its relaxation to start DFT from (120 atoms): 39 s on 4 vCPUs (AMD EPYC).", "r²SCAN+SOC single point with band energies, 2 runs (5 atoms, 24 k-points, bands at 8 k-points): 10 to 11 s each on 4 vCPUs (Intel Xeon).", "r²SCAN+SOC single point with band energies (120 atoms, 1 k-point, bands at 2 k-points): 4.0 min on 16 vCPUs (Intel Xeon).", "HSE06 single point with unfolded bands (120 atoms, 1 k-point, bands at 7 k-points): 2.0 h on 32 vCPUs (Intel Xeon).", "Together these used 69 vCPU-hours.", "Of these, the runs added for a random alloy's supercell (methods run: r²SCAN, a learned potential, HSE06, r²SCAN+SOC) used 69 vCPU-hours.", "A calculation may also rest on runs that weren't added for it.", "Its runs, timed or not, include those on its pure end members."]}}